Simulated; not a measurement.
{"formula": "LaRu4Sb12", "space_group": "Im-3", "property": "the elastic constants, and the bulk, shear and Young's moduli", "method": {"name": "small strains, starting from the crystal as relaxed in r²SCAN", "program": "VASP 6.6.1", "run_in": "r²SCAN", "as_run": ["VASP strained the relaxed crystal, in r²SCAN."], "in_general": "The cell is strained slightly along each independent direction, its atoms are relaxed, and the elastic constants are read from the stresses, in the ground state's own method and magnetic order. The moduli are Hill's means for a dense polycrystal at 0 K. They say how a perfect crystal gives at first, and nothing of when it yields or breaks. Our DFT code, VASP or ABINIT gives the forces and stresses, and our own scripts fit the constants to them. Outside our DFT code they also relax the atoms, and they correct VASP's stress for its cutoff."}, "notes": ["VASP strained the relaxed crystal, in r²SCAN."], "structure": {"cell": {"a": 9.341}, "sites": [["La", "2a", 0, 0, 0], ["Ru", "8c", 0.25, 0.25, 0.25], ["Sb", "24g", 0, 0.1582, 0.3412]], "relaxed_in": "r²SCAN", "starting_structure": "a calculated one from the Materials Project"}, "values": {"bulk_modulus_in_GPa": 101, "shear_modulus_in_GPa": 56, "Young's_modulus_in_GPa": 143}, "notes_on_the_results": {"notes": ["Elastic constants in GPa (atoms relaxed under strains of about 2%): C₁₁ = 205, C₁₂ = 48.9, C₄₄ = 45.1.", "A polycrystal, by Hill's mean: bulk modulus 101 GPa, shear modulus 56.3 GPa, Young's modulus 143 GPa, Poisson's ratio 0.27."]}, "run_times": {"this_calculation": ["The learned potential PET-OMat, finite-difference Hessian to precondition DFT's relaxation, 2 runs (17 atoms): 11 s each on 4 vCPUs (AMD EPYC).", "VASP, r²SCAN relaxation in a fixed cell for the elastic constants, 2 runs (17 atoms, 7×7×7 k-mesh): 3.0 h (4 steps) and 3.8 h (3 steps) on 32 vCPUs.", "Together these used 218 vCPU-hours."]}}